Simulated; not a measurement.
{"material": "amorphous Al₃₉Si₃₆Sr₂₅ oxide", "family": "silicate, aluminate and oxynitride glasses", "design": {"Al": 39, "Mg": 0, "Sr": 25, "La": 0, "Y": 0, "Sc": 0, "Ta": 0, "Ti": 0, "nitrogen": 0}, "nominal_atomic_percent": {"Al": 15.26, "Si": 14.09, "Sr": 9.79, "O": 60.86}, "method": "A learned potential (a NEP fitted to r²SCAN) cooled 15 melts of about 399 atoms from 3560 K at 7 K/ps in LAMMPS. Its dynamics became unstable in 1 more. Anions were kept from pairing in the melts, and any percentage of N in the name is of the anions. The densities and neighbours are the potential's, at 300 K, over the 15 that stayed amorphous. The mean coordination counts the anions around a cation, which lie within 2.4 Å of Al, 2.1 Å of Si and 3.3 Å of Sr. The neighbours are counted in the same way. The rest are means over small cells, which the potential quenched faster. r²SCAN in the DFT code relaxed the atoms without spin, in a cell whose volume the potential had set, and HSE06 was run on the result. A gap lies between a cell's highest filled and lowest empty levels at Γ, so tail and defect states count. The formation energy is from the elements' crystals and O₂ and N₂ molecules, with no correction. The quench is many orders of magnitude faster than any real melt's, and the glass has no hydrogen or pores, so a deposited film may be denser or lighter. This composition may crystallise or unmix when it is really melted.", "check_against_measurements": {"summary": "This method's density was compared with 56 measurements on bulk silicate, aluminate and oxynitride glasses, of which 23 were new after the potential's last refit. It was 4% low on average and 11% low at worst, in the only glass with Ta, and a change between two glasses was off by 3.7% (root mean square). Only one glass had Ti, and every one with nitrogen also had Mg, Sr, Sc, Y or La. The number density is the same quantity over the known mean mass, so it has the same errors. No deposited film was compared, and nor was any gap, formation energy or coordination number.", "properties": {"density": {"bar": "met", "least_change_taken_as_resolved": "8%"}, "number density": {"bar": "met", "least_change_taken_as_resolved": "8%"}}}, "density_g_per_cm3": {"mean": 3.082, "standard_error": 0.009}, "atoms_per_nm3": {"mean": 70.357, "standard_error": 0.209}, "mean_coordination": {"mean": 4.804, "standard_error": 0.013}, "formation_energy_ev_per_atom": {"mean": -3.135, "standard_error": 0.005}, "r2scan_gap_ev": {"mean": 4.156, "standard_error": 0.061}, "hse06_gap_ev": {"mean": 5.203, "standard_error": 0.068}, "each_glass_density_g_per_cm3": [3.044, 3.061, 3.108, 3.071, 3.073, 3.056, 3.113, 3.098, 3.135, 3.083, 3.096, 3.096, 3.066, 3.128, 3.003], "neighbours": {"Al": {"O": {"number": 4.091, "distance_angstrom": 1.778}}, "Si": {"O": {"number": 4.005, "distance_angstrom": 1.634}}, "Sr": {"O": {"number": 7.07, "distance_angstrom": 2.705}}}, "small_cells": {"asked": 6, "relaxed": 6, "with_hse06": 6, "whose_relaxation_ended_early": 0, "with_crystalline_order": 0}, "run_times": ["a learned potential's quench at 7 K/ps in LAMMPS, 4 melts to a run, 4 runs (396 to 401 atoms): 3,255 to 3,828 s each on 4 vCPUs (AMD EPYC).", "a learned potential's quench of 6 small cells in LAMMPS (79 atoms): 223 s on 4 vCPUs (AMD EPYC).", "r²SCAN relaxation, 6 runs (77 to 79 atoms): 26 to 61 s each on 16 vCPUs (AMD EPYC, Intel Xeon).", "r²SCAN single point, 6 runs (77 to 79 atoms): 9 to 26 s each on 16 vCPUs (Intel Xeon).", "HSE06 single point, 6 runs (77 to 79 atoms): 13 to 35 s each on 16 vCPUs (AMD EPYC, Intel Xeon)."]}